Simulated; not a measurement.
{"formula": "Sc2Mo3O12", "space_group": "Pbcn", "property": "point defect", "of": {"defect": "Mg on Sc's site"}, "method": {"name": "HSE06 supercell at one k-point, with the atoms held where r²SCAN left them after a search in PBEsol, and corrected for its size", "program": "VASP 6.6.1, with our DFT code for the band gap and the permittivities, and pydefect 0.10.1 for the correction", "known_error": "Only two deep acceptors' levels were checked, which were 0.06 and 0.13 eV deeper than measured; it binds localised holes less deeply than our study in r²SCAN, by up to 2 eV in the widest gaps."}, "notes": ["Charges from +1 to −1 were calculated, in a supercell of 68 atoms whose images lie 9.6 Å apart. There, at one mean-value k-point, away from Γ, VASP relaxed eleven defect structures with PBEsol, and then, with r²SCAN, the best at each charge that the defect held. A relaxation stops, often at its first step in the second functional, once it is predicted to gain under 4 meV more in the first or 8 meV in the second, and that gain is counted. One that runs out of steps may have up to 50 meV left. The size correction (after Kumagai and Oba) uses a static permittivity of 8.4 to 9.1 by axis.", "This Mg has no valence electron left to give once the defect's charge is −1, so at +1 the further holes are on the host's atoms. Only the nearest neighbours are listed, so longer bonds may be left out.", "In such a compound of Mo, HSE06's gap may be too wide as well as too narrow, and the levels' depths err with it.", "The remaining notes are on the crystal's structure and ground state.", "In a wide-gap oxide of Ti, V, Nb, Ta, Mo or W, the gap in r²SCAN is typically 0 to 15% below the measured edge of absorption, by our tests."], "caution": "Some of these results are doubtful; see the notes after them.", "values": {"host_band_gap_eV": 5.14, "stable_charges": [1, -1], "transition_levels": [{"charges": "+1/-1", "above_valence_band_eV": 1.05, "below_conduction_band_eV": 4.09}]}, "structure": {"cell": {"a": 13.296, "b": 9.591, "c": 9.686}, "sites": [["Sc", "8d", 0.119, 0.2492, 0.0349], ["Mo", "4c", 0, 0.9753, 0.25], ["Mo", "8d", 0.1447, 0.3968, 0.3804], ["O", "8d", 0.0275, 0.3231, 0.4225], ["O", "8d", 0.0592, 0.13, 0.8749], ["O", "8d", 0.0909, 0.0824, 0.1706], ["O", "8d", 0.1402, 0.4216, 0.9074], ["O", "8d", 0.1709, 0.3638, 0.2049], ["O", "8d", 0.2386, 0.3226, 0.4859]], "relaxed_in": "r²SCAN", "starting_structure": "a calculated one from the Materials Project"}, "ground_state": {"method": "r²SCAN", "program": "our DFT code", "energy_above_hull_meV_per_atom": 0, "magnetic_order": "none"}, "notes_on_the_results": {"notes": ["VASP then ran HSE06 on four of the defect's structures and on the perfect cell, with the atoms held. Those are the states that were stable in r²SCAN or might become so, and the hybrid hasn't tested any other charge. The valence-band top is the perfect cell's highest level, moved by r²SCAN's step from its k-point to the true top, and the gap of 5.1 eV is HSE06's by our DFT code.", "As the Fermi level rises through the gap, the defect's charge goes from +1 to −1. (+1/−1) lies 1.05 eV above the valence-band top and 4.09 eV below the conduction-band bottom. It takes more than one electron at once (negative U), and there the charge 0 lies 0.38 eV higher.", "Counting from the valence-band top, the study from r²SCAN's energies, in the same gap, has (+1/0) unsettled at 0.73 eV; (0/−1) at 1.23 eV. That study's energy at a charge of 0 isn't plain r²SCAN's, whose self-interaction tends to spread a carrier. The trapped hole's energy is taken from its orbital, as calculated in the same structure without that carrier.", "At a charge of −1, it has 6 O at 2.07 to 2.11 Å, where Sc had 6 O at 2.07 to 2.11 Å. At a charge of +1, it has 6 O at 1.97 to 2.20 Å, where Sc had 6 O at 2.07 to 2.11 Å, and lies 0.4 Å off the site, and 2 O atoms have moved 0.9 Å off their sites, and two O have formed a bond of 1.50 Å.", "At a charge of +1, HSE06 leaves a force of 1.9 eV/Å, net of any in the perfect cell, on an atom, so that state might gain up to some tenths of an eV by relaxing. With self-interaction taken out, the study in r²SCAN traps a hole 1.23 eV from the valence-band top, at a charge of 0. Methods can differ by half an eV or more on such a carrier, even on one structure."]}, "run_times": {"this_property": ["Our DFT code, r²SCAN single point (68 atoms, 8 k-points): 30 s on 4 vCPUs (Intel Xeon 6975P-C).", "Our DFT code, HSE06 single point with band energies (68 atoms, 4 k-points, bands at 4 k-points): 8.2 min on 32 vCPUs (AMD EPYC).", "Our DFT code, r²SCAN single point with band energies (68 atoms, 3×3×3 k-mesh, bands at 4 k-points): 43 s on 4 vCPUs (AMD EPYC 9R45).", "Our DFT code, r²SCAN DFPT Γ-point phonons, permittivity and Born charges with their ground state (68 atoms, 8 k-points, further k-points of its own for the field's response): 12 s on one H100 GPU.", "pydefect, finite-size charge corrections, 21 runs: 2 to 4 s each on 4 vCPUs (AMD EPYC), summing to 50 s.", "Its runs, timed or not, include those on the perfect crystal, and the semilocal search for the defect's structures."]}}